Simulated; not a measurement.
{"formula": "Eu(BH4)3", "space_group": "Fm-3c", "property": "relaxed structure and formation energy", "method": {"name": "r²SCAN", "program": "dft", "known_error": "On compounds other than oxides and halides in our tests, it missed measured formation enthalpies by 0.06 eV per atom and volumes by 1.6% on average. Its competing phases and elements may have used any of our builds. Put on one zero, their energies agreed within 0.13 meV per atom in nine of ten, but about one magnetic run in fifty ended in another state."}, "notes": ["A learned potential took the relaxation's first steps, and DFT finished it. No distortion of lower symmetry was looked for, except any that an order of spins or orbitals brings, so the crystal may be unstable against one.", "The hull is built from a list of measured and predicted phases of these elements, in the same method. Most of those were relaxed by a learned potential and then loosely by DFT, which in a few left the potential's cell as it was.", "The formation energy leaves out zero-point energy, which matters with so much hydrogen.", "Through its 12 H, Eu shares edges with 6 B. Through its 4 H, B shares edges with 2 Eu.", "Our list of phases has no other structure of this formula, so none was compared.", "r²SCAN puts Eu's filled 4f levels too high, which narrows the gap of a compound of divalent Eu or closes it, and its volume can be 5% too small. It also binds trivalent Eu too weakly, by about 0.6 eV for each Eu atom beyond its usual error, in our test against measurement.", "Beside the open 4f shell of trivalent Ce, Eu or Yb, the gap in r²SCAN usually opens at the 4f levels, and was 4 to 8 times too narrow in our tests on five oxides.", "r²SCAN can choose the wrong magnetic order, or give one to a crystal that really has none."], "caution": "Some of these results are doubtful; see the notes after them.", "values": {"formation_energy_eV_per_atom": -0.235, "energy_above_hull_meV_per_atom": 77, "cohesive_energy_eV_per_atom": 3.28, "band_gap_eV": 0.42, "gap_is_direct": false, "least_direct_gap_eV": 0.55, "density_g_per_cm3": 1.85, "volume_Å3_per_atom": 11.04, "magnetic_order": "antiferromagnetic", "kind_of_order_is_decided_in_this_method": true, "net_moment_μB_per_formula_unit": 0.0, "dimensions_of_bonding": 3, "is_polar": false, "nearest_neighbours_Å": {"B–H": 1.23, "Eu–H": 2.36}, "neighbours": {"Eu": "12 H at 2.36 Å [distorted EuH₁₂ icosahedron]", "B": "4 H at 1.23 Å", "H": "1 B at 1.23 Å and 1 Eu at 2.36 Å"}, "lowest_mixture_of_other_formulas": [{"formula": "Eu(BH4)2", "space_group": "C2/c", "share_of_atoms": 0.619, "formation_energy_eV_per_atom": -0.409, "structure_is_by_analogy": true}, {"formula": "H2", "share_of_atoms": 0.225}, {"formula": "EuB12H12", "space_group": "P31c", "share_of_atoms": 0.156, "formation_energy_eV_per_atom": -0.375, "structure_is_by_analogy": true}], "energy_above_that_mixture_meV_per_atom": 77}, "structure": {"cell": {"a": 11.223}, "sites": [["Eu", "8b", 0, 0, 0], ["B", "24c", 0.25, 0, 0], ["H", "96i", 0, 0.0909, 0.1895]], "relaxed_in": "r²SCAN", "before_relaxation": {"source": "a guess, made by putting other elements into another crystal's structure, and relaxing or resizing it with learned potentials", "space_group": "Fm-3c", "cell": {"a": 11.63}, "sites": [["Eu", "8b", 0, 0, 0], ["B", "24c", 0.25, 0, 0], ["H", "96i", 0, 0.0871, 0.191]]}}, "notes_on_the_results": {"notes": ["The formation energy is relative to distorted bcc Eu (antiferromagnetic in r²SCAN), α-rhombohedral B and H₂ molecules.", "The relaxed crystal is itself among the listed phases, one built by analogy with a form of NdB₃H₁₂.", "Its Eu has a moment of about 6 μB, which marks it as trivalent, or nearly so. The real trivalent ion has no moment in its ground state, since its orbital moment, which is left out here, cancels its spin. r²SCAN also puts its one empty majority-spin 4f level at or just above the Fermi level, which closes any real gap or makes it far too narrow.", "A distortion to a lower symmetry strains the crystal by up to 1.0% and shifts atoms by up to 0.06 Å, which is averaged out in the structure that is given. Before that averaging, Eu has 12 H (3 at 2.33, 3 at 2.34 and 6 at 2.38 Å).", "The band gap is indirect, from Γ to L. The least direct gap lies at a point near k = (0.24, 0.05, 0.05). Here k is in the reciprocal axes of the conventional cell."]}, "run_times": {"relaxation_and_ground_state": ["The learned potential PET-OMat, first guess at the structure, which DFT may not use (32 atoms): 7 s on 4 vCPUs (AMD EPYC).", "r²SCAN single point (32 atoms, 3×3×3 k-mesh, spin-polarised): 41 s on 4 vCPUs (Intel Xeon).", "r²SCAN single point, 7 runs (spin-polarised): from 9 s (32 atoms, 5×5×5 k-mesh, light settings) to 56 s (64 atoms, 64 k-points) on 16 vCPUs, summing to 2.8 min.", "r²SCAN relaxation, 3 runs (spin-polarised): from 40 s (32 atoms, 5×5×5 k-mesh, 6 steps) to 2.1 min (64 atoms, 64 k-points, 5 steps) on 16 vCPUs (Intel Xeon), summing to 4.5 min.", "r²SCAN single point, 6 runs (spin-polarised): from 11 s (32 atoms, 5×5×5 k-mesh) to 22 s (64 atoms, 64 k-points, light settings) on 16 vCPUs, summing to 96 s.", "r²SCAN relaxation, 3 runs (64 atoms, spin-polarised): from 29 s (32 k-points, 7 steps) to 37 s (64 k-points, 2 steps) on 16 vCPUs (Intel Xeon), summing to 1.7 min.", "r²SCAN single point with band energies, 2 runs (32 atoms, 5×5×5 k-mesh, spin-polarised): 26 s (bands at 36 k-points) and 28 s (bands at 81 k-points) on 16 vCPUs (Intel Xeon).", "Together these used 3.1 vCPU-hours."]}}